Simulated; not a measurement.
{"formula": "Ce3Pd3Bi4", "space_group": "I-43d", "property": "relaxed structure and ground state", "method": {"name": "r²SCAN+D4", "program": "dft", "in_general": "The crystal is relaxed with density functional theory in a plane-wave PAW code, using r²SCAN+D4, with spin. That is r²SCAN, a meta-GGA functional, with the D4 correction for dispersion forces. DFT starts from a learned potential's guess (PET-MAD or PET-OMat) where that lies near the starting structure, and from the starting structure too where the guess goes far. A few collinear magnetic orders are tried wherever a moment survives, and the relaxation keeps the starting symmetry unless such an order lowers it. All this is at 0 K, for perfectly ordered crystals, without zero-point energy, spin–orbit coupling or a Hubbard U. D4 adds an attraction between pairs of atoms, whose strength goes by their elements, their numbers of neighbours and their estimated charges, and a term for triples. For many elements the pairs' strength can change abruptly with the number of neighbours, which put steps of up to 40 meV per atom in the energies of their measured crystals as we scaled the cells. Such steps turned up with Be, Na, Mg, K, Ca, Cr, Mn, Fe, Co, Ni, Rb, Sr, Tc, Ru, Pd, In, Sn, Cs, Ba, Eu, Re, Os, Tl and Pb, though seldom with some of them. Smaller ones, of up to about 7 meV per atom, also turned up with some of the other elements, most often Mo and W."}, "notes": ["r²SCAN leaves the 4f electron of trivalent Ce at the Fermi level, which can make an insulator a metal. A partly filled 4f shell has several states in r²SCAN, and a calculation can end in one that is up to 0.1 eV per atom above the lowest.", "The dispersion term of r²SCAN+D4 can change abruptly with an atom's number of neighbours. As we scaled measured crystals' cells, this put steps of up to 23 meV per atom in the energies of some with Pd. We didn't check this crystal or its elements' references for such a step. One could make its cell and energy wrong."], "caution": "Some of these results are doubtful; see the notes after them.", "values": {"volume_Å3_per_atom": 25.48, "density_g_per_cm3": 10.27, "formation_energy_eV_per_atom": -0.896, "band_gap_eV": 0.0, "magnetic_order": "antiferromagnetic", "net_spin_moment_μB_per_formula_unit": 0.0, "largest_atomic_spin_moment_μB": 0.89}, "structure": {"cell": {"a": 10.063}, "sites": [["Ce", "12a", 0.375, 0, 0.25], ["Pd", "12b", 0.875, 0, 0.25], ["Bi", "16c", 0.0839, 0.0839, 0.0839]], "relaxed_in": "r²SCAN+D4", "starting_structure": "a calculated one from the Materials Project", "before_relaxation": {"space_group": "I-43d", "cell": {"a": 10.017}, "sites": [["Ce", "12a", 0.375, 0, 0.25], ["Pd", "12b", 0.875, 0, 0.25], ["Bi", "16c", 0.0849, 0.0849, 0.0849]]}}, "notes_on_the_results": {"notes": ["Relaxed Ce₃Pd₃Bi₄: space group I-43d, 20 atoms in the primitive cell, 25.48 Å³ per atom, 10.27 g/cm³", "Neighbours: Ce has 4 Pd at 3.08 Å and 8 Bi (4 at 3.48 and 4 at 3.49 Å). Pd has 4 Bi at 2.82 Å and 4 Ce at 3.08 Å. Bi has 3 Pd at 2.82 Å and 6 Ce (3 at 3.48 and 3 at 3.49 Å). The shortest Bi–Bi distance is 3.75 Å.", "Formation energy: −0.896 eV per atom, from fcc Ce (space group Fm-3m), fcc Pd (space group Fm-3m, ferromagnetic in r²SCAN+D4, unlike the real metal; the moments lower it by about 10 meV per atom) and rhombohedral Bi (space group R-3m).", "Magnetism: undecided, since the lowest states are too close to rank with confidence. One has a net moment of 0.8 μB per formula unit, and the results here are for another, which is antiferromagnetic, with no net moment. Spins are opposed in 2/3 of the Ce–Ce pairs at 4.71 Å and in 1/3 at 5.63 Å. The spins form (100) layers 1.3 Å apart, two up and two down. The moments within atomic spheres, whose radii are about 0.4 of each atom's shortest bond and so grow with it, are Ce ±0.89 μB.", "This is the lowest state found from nine collinear starts. On the structure to which parallel spins first relaxed, rougher runs with fewer k-points give the states these energies in meV per Ce, by the share of Ce–Ce pairs that are opposed: half at 4.69 Å and 2/3 at 5.61 Å, −71; 2/3 at 4.69 Å and half at 5.61 Å, −69; half at 4.69 Å and half at 5.61 Å, −69; half at 4.69 Å and all at 5.61 Å, −67; this order (2/3 at 4.69 Å and 1/3 at 5.61 Å), −66; parallel, 0. With each relaxed and with the full k-points, this state lies 8.4 meV per Ce below parallel spins. The order that is lowest in the list ends 1.9 meV per Ce above this one. The list leaves out further states, from −57 up.", "Parallel spins gain 67 meV per Ce by a distortion that changes the crystal's symmetry, to which an opposed order led, and the comparison allows for that. Much of that gain may come from another filling of the f orbitals, and not from the atoms' moves.", "That distortion shifts atoms by up to 0.02 Å, which is averaged out in the structure above.", "The list is from before parallel spins gained 67 meV per Ce, so its differences hold much of that gain, and aren't couplings of the spins.", "Band gap (r²SCAN+D4): none, so it is a metal. The density of states at the Fermi level, averaged over about 0.1 eV, is 0.79 per eV per atom."]}, "run_times": {"this_calculation": ["r²SCAN+D4 single point, 3 runs (20 atoms): from 63 s (4×4×4 k-mesh, light settings) to 3.0 min (4×4×4 k-mesh, spin-polarised, light settings) on 4 vCPUs (AMD EPYC), summing to 6.3 min.", "r²SCAN+D4 single point, 13 runs (spin-polarised): from 1.8 min (20 atoms, 4×4×4 k-mesh, light settings) to 20 min (40 atoms, 32 k-points, light settings) on 16 vCPUs, summing to 82 min.", "r²SCAN+D4 single point, 2 runs (spin-polarised): 37 min (20 atoms, 6×6×6 k-mesh) and 2.6 h (40 atoms, 108 k-points) on 32 vCPUs (Intel Xeon).", "r²SCAN+D4 relaxation, 4 runs (20 atoms, spin-polarised): from 4.0 min (5×5×5 k-mesh, 4 steps) to 67 min (6×6×6 k-mesh, 3 steps) on 16 vCPUs, summing to 2.2 h.", "r²SCAN+D4 relaxation, 2 runs (40 atoms, spin-polarised): 1.9 h (48 k-points, 5 steps) and 3.3 h (108 k-points, 4 steps) on 32 vCPUs.", "r²SCAN+D4 relaxation, with its SCF unconverged (40 atoms, 48 k-points, spin-polarised): 29 min on 16 vCPUs (Intel Xeon).", "r²SCAN+D4 relaxation, with its SCF unconverged (40 atoms, 108 k-points, spin-polarised): 1.9 h on 32 vCPUs (Intel Xeon).", "r²SCAN+D4 single point, with its SCF unconverged (20 atoms, 6×6×6 k-mesh, spin-polarised): 21 min on 16 vCPUs (AMD EPYC).", "r²SCAN+D4 single point, with its SCF unconverged (40 atoms, 108 k-points, spin-polarised): 36 min on 32 vCPUs (AMD EPYC).", "r²SCAN+D4 relaxation, out of memory (40 atoms, 108 k-points, spin-polarised): 6 s on 32 vCPUs (Intel Xeon).", "r²SCAN+D4 single point with band energies, with its SCF unconverged (20 atoms, 6×6×6 k-mesh, bands at 262 k-points, spin-polarised): 67 min on 16 vCPUs (Intel Xeon).", "r²SCAN+D4 single point with band energies (20 atoms, 6×6×6 k-mesh, bands at 262 k-points, spin-polarised): 66 min on 16 vCPUs (Intel Xeon).", "Together these used 453 vCPU-hours."]}}